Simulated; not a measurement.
{"formula": "TeO2", "space_group": "P4_12_12", "property": "relaxed structure and ground state", "method": {"name": "RPBE", "program": "dft", "in_general": "The crystal is relaxed with density functional theory in a plane-wave PAW code, using RPBE, a GGA functional, with spin. DFT starts from a learned potential's guess (PET-MAD or PET-OMat) where that lies near the starting structure, and from the starting structure too where the guess goes far. A few collinear magnetic orders are tried wherever a moment survives, and the relaxation keeps the starting symmetry unless such an order lowers it. All this is at 0 K, for perfectly ordered crystals, without zero-point energy, spin–orbit coupling, a Hubbard U or long-range dispersion forces."}, "structure": {"cell": {"a": 5.195, "c": 7.963}, "sites": [["Te", "4a", 0.0543, 0.0543, 0], ["O", "8b", 0.1501, 0.27, 0.182]], "relaxed_in": "RPBE", "starting_structure": "a measured one from the Crystallography Open Database", "before_relaxation": {"space_group": "P4_12_12", "cell": {"a": 4.808, "c": 7.612}, "sites": [["Te", "4a", 0.0268, 0.0268, 0], ["O", "8b", 0.1386, 0.2576, 0.1862]]}}, "values": {"volume_Å3_per_atom": 17.91, "density_g_per_cm3": 4.93, "formation_energy_eV_per_atom": -0.83, "band_gap_eV": 2.67, "least_direct_gap_eV": 2.82, "magnetic_order": "none"}, "measured": ["Measured at an unlisted temperature: a = 4.808 Å and c = 7.612 Å (Journal of Physics C 21, 4611, 1988; COD 1530871). The relaxed volume is 22.1% larger. In the measured cell, the relaxed fractional coordinates put every atom within 0.19 Å of its measured place."], "notes_on_the_results": {"notes": ["Relaxed TeO₂: space group P4_12_12, 12 atoms in the primitive cell, 17.91 Å³ per atom, 4.93 g/cm³", "Neighbours: Te has 4 O (2 at 1.90 and 2 at 2.20 Å, the nearest two 106° apart). O has 2 Te at 1.90 and 2.20 Å (140° apart).", "Formation energy: −0.830 eV per atom, from trigonal Te (space group P3_121) and O₂ molecules.", "Magnetism: no moments survive from a start with parallel spins.", "Band gap (RPBE): 2.67 eV, indirect, from Γ to a point near k = (0.25, 0.25, 0). The least direct gap is 2.82 eV, at a point near k = (0.19, 0.19, 0). Here k is in the reciprocal axes of the conventional cell."]}, "run_times": {"this_calculation": ["RPBE single point, 2 runs (12 atoms): 8 s (75 k-points, spin-polarised) and 10 s (245 k-points) on 4 vCPUs.", "RPBE relaxation, 2 runs (12 atoms): 6 s (36 k-points, 2 steps) and 30 s (75 k-points, 11 steps) on 4 vCPUs (AMD EPYC).", "RPBE single point with band energies, 3 runs (12 atoms, 36 k-points): from 4 s (bands at 11 k-points) to 9 s (bands at 40 k-points) on 4 vCPUs (AMD EPYC), summing to 17 s.", "Together these used 4.7 vCPU-minutes."]}}